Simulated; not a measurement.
{"formula": "K2MnV2O7", "space_group": "P-42_1m", "property": "orbital make-up of the electronic states", "method": {"name": "r²SCAN+U (U = 1.7 eV on Mn and 1 eV on V), with Löwdin's projections of the states", "program": "our DFT code", "known_error": "In our tests on eleven compounds of Cr to Ni, VASP's U, which acts on other orbitals than our DFT code's, gave the d states 1 to 9 points more of the valence edge, in one made the lowest empty state another band's, and moved the d states' centre up by up to 0.4 eV and the anion's p down by up to 0.6 in the five where those were compared, while another choice of orbitals often changes a share by 10 to 60% of itself."}, "notes": ["Our DFT code projects the states on free atoms' orbitals, made orthogonal by Löwdin's method, and our own script averages over energy, so counts and shares are approximate.", "A shell's centre is the mean energy of the middle 80% of its filled states, over all its element's atoms, and its marks are the means around their 10% and 90% points. Its count includes its share of the bonds, so a formally empty shell has one too.", "What a shell has below the lowest energy that is counted, as in the 2s bands of N, O and F, is left out, so its count can be short.", "Energies are from the valence-band top, and states are counted down to −12 eV, or −17 for K 3p. A shell may have gaps between its marks, so its centre is a mean and needn't be a level. Weight in a distant band can pull a mark far out, and the centre too.", "The U lowers the filled states of the shell that it acts on and raises the empty ones, so these figures depend on its size.", "The shares of the highest filled and the lowest empty state are means over any states that are degenerate with them. Those within 0.3 eV can differ, since a flatter band nearby can outweigh that state.", "The rest of the states lies in shells that aren't named, such as most elements' outer s, or in no orbital, as between the atoms. Most metals' empty p shells aren't projected on, so their neighbours' counts and shares take in part of that weight.", "The remaining notes are on the crystal's structure and ground state.", "In our tests on oxides of divalent Mn or Ni, the gap in r²SCAN with a U was mostly too narrow, by up to 1.8 eV.", "r²SCAN+U can choose the wrong magnetic order, or give one to a crystal that really has none."], "structure": {"cell": {"a": 8.607, "c": 5.527}, "sites": [["K", "4e", 0.1612, 0.6612, 0.4904], ["Mn", "2a", 0, 0, 0], ["V", "4e", 0.3597, 0.8597, 0.0566], ["O", "2c", 0, 0.5, 0.8401], ["O", "4e", 0.3549, 0.8549, 0.7582], ["O", "8f", 0.0877, 0.1852, 0.8215]], "relaxed_in": "r²SCAN+U (U = 1.7 eV on Mn and 1 eV on V)", "starting_structure": "a calculated one from the Materials Project"}, "values": {"filled_shells": {"K 3p": {"electrons_per_atom": 6.0, "centre_eV": -12.29, "lower_mark_eV": -12.3, "upper_mark_eV": -12.2}, "Mn 3d": {"electrons_per_atom": 5.1, "centre_eV": -2.26, "lower_mark_eV": -4.8, "upper_mark_eV": -0.4}, "V 3d": {"electrons_per_atom": 2.9, "centre_eV": -4.19, "lower_mark_eV": -5.2, "upper_mark_eV": -2.6}, "O 2p": {"electrons_per_atom": 4.9, "centre_eV": -3.25, "lower_mark_eV": -4.9, "upper_mark_eV": -1.7}}, "shares_within_0.3_eV_of_the_valence_band_top_percent": {"Mn 3d": 49, "O 2p": 43, "V 3d": 5, "the rest": 3}, "shares_within_0.3_eV_of_the_conduction_band_bottom_percent": {"V 3d": 70, "O 2p": 24, "Mn 3d": 2, "the rest": 4}, "shares_of_the_highest_filled_state_percent": {"Mn 3d": 48, "O 2p": 46, "V 3d": 4, "the rest": 3}, "shares_of_the_lowest_empty_state_percent": {"V 3d": 71, "O 2p": 22, "Mn 3d": 3, "the rest": 4}}, "ground_state": {"method": "r²SCAN+U", "program": "our DFT code", "energy_above_hull_meV_per_atom": 0, "magnetic_order": "antiferromagnetic"}, "notes_on_the_results": {"notes": ["The highest energy at which K 3p holds most of the states is −12.20 eV, and the next band begins 6.75 eV above that."]}, "run_times": {"this_property": ["Our DFT code, r²SCAN+U single point with density of states (24 atoms, 45 k-points, 490-point k-mesh for the density of states, spin-polarised): 5.1 min on 16 vCPUs (Intel Xeon)."]}}